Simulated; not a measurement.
{"formula": "CsTeSe3", "space_group": "P2_1/c", "property": "point defect", "of": {"defect": "Sb on Se's site", "site": ["Se", "4e", 0.4528, 0.1982, 0.5798]}, "method": {"name": "HSE06 supercell at one k-point, with the atoms held where r²SCAN+rVV10 left them after a search in PBEsol, and corrected for its size", "program": "VASP 6.6.1, with our DFT code for the band gap and the permittivities, and pydefect 0.10.1 for the correction", "known_error": "Only two deep acceptors' levels were checked, which were 0.06 and 0.13 eV deeper than measured."}, "notes": ["Only the nearest neighbours are listed, so longer bonds may be left out.", "The remaining notes are on the crystal's structure and ground state.", "Without spin–orbit coupling, a narrow gap in r²SCAN+rVV10 of a compound of Sb, Te, Hg or Tl can be too wide as well as too narrow."], "caution": "Some of these results are doubtful; see the notes after them.", "structure": {"cell": {"a": 7.44, "b": 6.756, "c": 13.426, "beta": 95.66}, "sites": [["Cs", "4e", 0.1384, 0.1104, 0.3568], ["Te", "4e", 0.3762, 0.5663, 0.6246], ["Se", "4e", 0.1151, 0.5975, 0.4678], ["Se", "4e", 0.3469, 0.0059, 0.7095], ["Se", "4e", 0.4528, 0.1982, 0.5798]], "relaxed_in": "r²SCAN+rVV10", "starting_structure": "a calculated one from the Materials Project"}, "values": {"host_band_gap_eV": 1.3, "stable_charges": [1, 0, -1], "transition_levels": [{"charges": "+1/0", "above_valence_band_eV": 0.26, "below_conduction_band_eV": 1.05}, {"charges": "0/-1", "above_valence_band_eV": 0.37, "below_conduction_band_eV": 0.93}]}, "ground_state": {"method": "r²SCAN+rVV10", "program": "our DFT code", "energy_above_hull_meV_per_atom": 0, "magnetic_order": "none"}, "notes_on_the_results": {"notes": ["Charges from +1 to −1 were calculated, in a supercell of 60 atoms whose images lie 10.1 Å apart. There, at one mean-value k-point, away from Γ, VASP relaxed twelve defect structures with PBEsol, and then, with r²SCAN+rVV10, the best at each charge that the defect held. A relaxation stops, often at its first step in the second functional, once it is predicted to gain under 4 meV more in the first or 8 meV in the second, and that gain is counted. One that runs out of steps may have up to 50 meV left. The size correction (after Kumagai and Oba) uses a static permittivity of 8 to 23 by axis. Of three sites it is on the one that is lowest at a charge of −1, by 0.12 and 0.41 eV in PBEsol. Its other charges were started only there, and on another site its levels may differ.", "VASP then ran HSE06 on three of the defect's structures and on the perfect cell, with the atoms held. Those are the states that were stable in r²SCAN or might become so, and the hybrid hasn't tested any other charge. The valence-band top is the perfect cell's highest level, moved by r²SCAN's step from its k-point to the true top, and the gap of 1.3 eV is HSE06's by our DFT code. These values leave out spin–orbit coupling, which narrows the ground state's gap by 0.02 eV.", "As the Fermi level rises through the gap, the defect's charge goes from +1 to 0, then −1. (+1/0) lies 0.26 eV above the valence-band top and 1.05 eV below the conduction-band bottom. (0/−1) lies 0.37 eV above the valence-band top and 0.93 eV below the conduction-band bottom.", "Counting from the valence-band top, the study from r²SCAN+rVV10's energies, in the same gap, has (+1/0) at 0.05 eV; (0/−1) at 0.26 eV.", "At a charge of −1, it has 2 Se at 2.63 to 3.02 Å and 1 Te at 2.82 Å, where Se had 1 Se at 2.37 Å and 1 Te at 2.63 Å, and lies 0.3 Å off the site. At a charge of 0, with one unpaired electron and 53% of the atoms' spin on one Sb, it has 1 Se at 2.58 Å and 1 Te at 2.82 Å, where Se had 1 Se at 2.37 Å and 1 Te at 2.63 Å, and lies 0.4 Å off the site. At a charge of +1, it has 2 Se at 2.55 to 2.81 Å and 1 Te at 2.80 Å, where Se had 1 Se at 2.37 Å and 1 Te at 2.63 Å, and lies 0.3 Å off the site, and one Se atom has moved 0.9 Å towards the defect's site.", "The charge 0 is stable by only 0.05 eV, which is within this method's error, so it may not be stable at all."]}, "run_times": {"this_property": ["Our DFT code, r²SCAN single point (20 atoms, 18 k-points): 13 s on 4 vCPUs (Intel Xeon 6975P-C).", "Our DFT code, r²SCAN single point (20 atoms, 60 k-points): 12 s on 16 vCPUs (AMD EPYC).", "Our DFT code, r²SCAN single point with band energies, 4 runs (20 atoms): from 16 s (18 k-points, bands at 10 k-points) to 97 s (18 k-points, bands at 26 k-points) on 4 vCPUs, summing to 4.0 min.", "Our DFT code, HSE06 single point with band energies (20 atoms, 24 k-points, bands at 3 k-points): 6.1 min on 32 vCPUs (Intel Xeon).", "Our DFT code, r²SCAN DFPT Γ-point phonons, permittivity and Born charges with their ground state (20 atoms, 36 k-points, further k-points of its own for the field's response): 4.0 min on 16 vCPUs (AMD EPYC).", "pydefect, finite-size charge corrections, 13 runs: 2 to 4 s each on 4 vCPUs (AMD EPYC), summing to 33 s.", "Its runs, timed or not, include those on the perfect crystal, and the semilocal search for the defect's structures."]}}